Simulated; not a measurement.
{"formula": "Y2NBr3", "space_group": "C2/m", "property": "spin–orbit splittings at the band edges", "method": {"name": "r²SCAN with spin–orbit coupling", "program": "dft", "known_error": "In our tests on 11 semiconductors with no atom heavier than tellurium, r²SCAN's split-off energies were typically 5% under the measured ones (in Carrier and Wei, arXiv:cond-mat/0403409), while its gaps are usually too narrow, and its spin splittings have had only one test against measurement (Sakano et al., arXiv:1205.3005)."}, "notes": ["The bands, and so the gap, were made self-consistent with spin–orbit coupling, with no atom moved.", "The crystal has an inversion, which with time reversal keeps every level twofold, so no band's spins are split.", "Coordinates of k are in the reciprocal axes of the conventional cell.", "The remaining notes are on the crystal's structure and ground state.", "The gap of a halide in r²SCAN+rVV10 is typically 25 to 35% too narrow, by our tests."], "caution": "The crystal's structure or ground state is in some doubt; see the notes after the results.", "values": {"r²SCAN_gap_without_the_coupling_eV": 2.14, "r²SCAN_gap_with_the_coupling_eV": 2.14, "valence_top_at": "zone-boundary point k = (0.5, 0.5, 0)", "conduction_bottom_at": "zone-boundary point k = (1, 0, 0)", "valence_spin_splitting_meV": 0, "valence_spin_splitting_coefficient_α_eV_Å": 0, "conduction_spin_splitting_meV": 0, "conduction_spin_splitting_coefficient_α_eV_Å": 0}, "structure": {"cell": {"a": 16.875, "b": 3.85, "c": 10.997, "beta": 121.34}, "sites": [["Y", "4i", 0.0806, 0, 0.4554], ["Y", "4i", 0.3661, 0, 0.2137], ["N", "4i", 0.0738, 0, 0.6539], ["Br", "4i", 0.1629, 0, 0.015], ["Br", "4i", 0.2752, 0, 0.3829], ["Br", "4i", 0.4517, 0, 0.761]], "relaxed_in": "r²SCAN+rVV10", "starting_structure": "a calculated one, made by putting other elements into a structure from the Materials Project or the Crystallography Open Database and relaxing it with the learned potential PET-OMat"}, "ground_state": {"method": "r²SCAN+rVV10", "program": "dft", "energy_above_hull_meV_per_atom": 9, "magnetic_order": "none"}, "notes_on_the_results": {"notes": ["Without the coupling, neither edge is a threefold level that lies clear of the other bands, so no split-off energy is given.", "The remaining notes are on the crystal's structure and ground state.", "The crystal lies 9 meV per atom above another structure of this formula, one built by analogy with a form of Gd₂NBr₃, in space group P-1."]}, "run_times": {"this_property": ["r²SCAN single point, 2 runs (12 atoms): 11 s (36 k-points) and 23 s (144 k-points) on 4 vCPUs (Intel Xeon).", "r²SCAN single point with band energies (12 atoms, 36 k-points, bands at 60 k-points): 7 s on 16 vCPUs (AMD EPYC).", "r²SCAN single point with band energies (12 atoms, 36 k-points, bands at 32 k-points): 17 s on 4 vCPUs (Intel Xeon).", "r²SCAN+SOC single point with band energies (12 atoms, 36 k-points, with a search for the band edges over many further k-points): 8 s on 16 vCPUs (AMD EPYC).", "Together these used 7.4 vCPU-minutes."]}}